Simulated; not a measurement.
{"formula": "NiSi3", "space_group": "P2_1/m", "property": "electric field gradients and quadrupole couplings", "method": {"name": "r²SCAN", "program": "our DFT code", "known_error": "In our tests on 74 crystals, 83 quadrupole couplings of various elements lay typically 10% from the measured ones, and within 25% four times in five, though small ones can be far off."}, "notes": ["The gradients are for atoms at rest. Vzz is the tensor's principal value of largest size. A coupling is the size of eQVzz/h, for the isotope's tabulated quadrupole moment Q (Stone, IAEA, INDC(NDS)-0833, 2021). A site's number counts its element's sites in the structure's order.", "The gradient at Ni is less sure than the known error says. In our repeats of gradients over 0.3 × 10²¹ V/m² that passed our other checks, our DFT code's and VASP's sizes differed by over a quarter at 17 of 48 sites of Ni and 12 of 44 of Ir, against 4% of all others."], "caution": "Some of these results are doubtful; see the notes after them.", "values": {"sites": {"Ni": {"Vzz_1e21_V_per_m2": 0.56, "asymmetry": 0.62, "Vzz_axis": "at 29° to its shortest bond (to Si)", "isotope": "61Ni", "quadrupole_coupling_size_MHz": 2.18, "highest_NQR_line_MHz": 1.16}, "Si1": {"Vzz_1e21_V_per_m2": 1.44, "asymmetry": 0.39}, "Si2": {"Vzz_1e21_V_per_m2": -0.47, "asymmetry": 0.99}, "Si3": {"Vzz_1e21_V_per_m2": -2.1, "asymmetry": 0.98}}}, "structure": {"cell": {"a": 3.809, "b": 3.772, "c": 7.785, "beta": 90.14}, "sites": [["Ni", "2e", 0.2475, 0.25, 0.1777], ["Si", "2e", 0.6822, 0.25, 0.6514], ["Si", "2e", 0.7508, 0.25, 0.0001], ["Si", "2e", 0.761, 0.25, 0.3486]], "relaxed_in": "r²SCAN", "starting_structure": "a calculated one from the Alexandria database"}, "ground_state": {"method": "r²SCAN", "program": "our DFT code", "energy_above_hull_meV_per_atom": 127, "magnetic_order": "none"}, "notes_on_the_results": {"notes": ["By Löwdin's projections, Ni's d orbitals hold 8.85 electrons, and dxy + dx²−y² − (dxz + dyz)/2 − dz² is +0.02, with z along the axis of Vzz. These counts move charge from anions to cations, so they compare only between sites with like neighbours, and to about 0.03 electron. A positive imbalance makes Vzz more positive, but uneven p orbitals, which aren't counted, often outweigh it.", "At Si1, Si2 and Si3, a coarser mesh of k-points may change the gradient by up to a quarter, or by 0.04 × 10²¹ V/m² where it is small.", "Where the asymmetry is near 1, Vzz's sign and axis say little."]}, "run_times": {"this_property": ["Our DFT code, r²SCAN single point with electric field gradients, 2 runs (8 atoms): 11 s (1,584 k-points) and 22 s (3,388 k-points) on 16 vCPUs (AMD EPYC).", "Our DFT code, r²SCAN single point (8 atoms, 800 k-points): 9 s on 16 vCPUs (AMD EPYC).", "Together these used 11 vCPU-minutes."]}}